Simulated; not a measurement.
{"series": "infrared bands: dissociative adsorption, as the site's atoms change (reaction: BH₃(g) → BH₂* + H*; crystal: Si; face: (001)-2×1; cover of the other sites: none; site: the two atoms of one dimer)", "what_changes": "the site's atoms", "about": "These values are gathered from the members' own records, and the series may have further members that aren't given here. A pair of members is compared in the methods that have both. The methods disagree on it if two put it in opposite orders, each by more than any stated margin, and it's otherwise too close to tell if one is within that margin. Signs are counted likewise. A percentage is null where the mean size is within the margin. Agreement between methods doesn't show that they're right.", "quantities": [{"quantity": "the harmonic wavenumber of the mean M–H stretch of MH₂, after the step, in cm⁻¹", "methods_and_checks": ["Plane-wave PAW DFT on slabs in VASP 6.6.1, with each method's force constants at its own minimum, for the atoms around the named group alone. In the quantity's name, M stands for an added group's central atom, A for one of the face's own atoms other than C, N, O or a chalcogen, and Hal for a halogen. A mean is over r²SCAN+rVV10's modes of that motion, by our code's assignment, whatever their phase or intensity, so neither it nor a highest mode need be where a member's band peaks. The other methods' modes are matched to those. Anharmonicity, which these values lack, lowers a stretch of H by about 4%, or more if it's hydrogen-bonded. Against 31 measured bands of groups on semiconductors, r²SCAN+rVV10's wavenumbers (with anharmonicity for stretches of H, and otherwise harmonic) are a median 0.6% off, or 12 cm⁻¹, with 12 too high. 30 are within 6%, and the worst is 7% off. Of 23 differences of 20 cm⁻¹ or more between like bands, 23 have the right sign, and their median error is 30%. That passed our marks, which were a median of 2.5%, nine in ten within 6%, four signs in five, and differences to 50%."], "members": [{"member": "at the two atoms of one dimer (bare Ge and bare Ge)", "note": "Here it's the mean B–H stretch of BH₂ on two Ge. Its own record lists a doubt.", "r²SCAN+rVV10": 2562.0, "rev-vdW-DF2": 2503.0, "PBEsol": 2498.0}, {"member": "at the two atoms of one dimer (bare Si and bare C)", "note": "Here it's the mean B–H stretch of BH₂ on C and Si.", "r²SCAN+rVV10": 2568.0, "rev-vdW-DF2": 2508.0}, {"member": "at the two atoms of one dimer (bare Si and bare Si)", "note": "Here it's the mean B–H stretch of BH₂ on Si. Its own record lists a doubt.", "r²SCAN+rVV10": 2608.0, "rev-vdW-DF2": 2548.0}, {"member": "at the two atoms of one dimer (bare Si and bare Sn)", "note": "Here it's the mean B–H stretch of BH₂ on Si and Sn.", "r²SCAN+rVV10": 2540.0, "rev-vdW-DF2": 2485.0, "PBEsol": 2484.0}], "agreement": {"margin": 10.0, "all methods": {"on_each_member's_sign": {"agree": 4, "disagree": 0}, "on_each_pair's_order": {"agree": 5, "disagree": 0, "too_close_to_tell": 1}}, "rev-vdW-DF2 against r²SCAN+rVV10": {"on_each_member's_sign": {"agree": 4, "disagree": 0}, "on_each_pair's_order": {"agree": 5, "disagree": 0, "too_close_to_tell": 1}, "mean_difference": -58.5, "mean_absolute_difference_as_percent_of_the_mean_size": 2.3, "mean_absolute_difference_in_changes_between_members_as_percent_of_their_mean_size": 7.6}, "PBEsol against r²SCAN+rVV10": {"on_each_member's_sign": {"agree": 2, "disagree": 0}, "on_each_pair's_order": {"agree": 1, "disagree": 0}, "mean_difference": -60.0, "mean_absolute_difference_as_percent_of_the_mean_size": 2.4, "mean_absolute_difference_in_changes_between_members_as_percent_of_their_mean_size": 36.4}}}, {"quantity": "the harmonic wavenumber of the mean A–H stretch of AH, after the step, in cm⁻¹", "methods_and_checks": ["Plane-wave PAW DFT on slabs in VASP 6.6.1, with each method's force constants at its own minimum, for the atoms around the named group alone. In the quantity's name, M stands for an added group's central atom, A for one of the face's own atoms other than C, N, O or a chalcogen, and Hal for a halogen. A mean is over r²SCAN+rVV10's modes of that motion, by our code's assignment, whatever their phase or intensity, so neither it nor a highest mode need be where a member's band peaks. The other methods' modes are matched to those. Anharmonicity, which these values lack, lowers a stretch of H by about 4%, or more if it's hydrogen-bonded. Against 31 measured bands of groups on semiconductors, r²SCAN+rVV10's wavenumbers (with anharmonicity for stretches of H, and otherwise harmonic) are a median 0.6% off, or 12 cm⁻¹, with 12 too high. 30 are within 6%, and the worst is 7% off. Of 23 differences of 20 cm⁻¹ or more between like bands, 23 have the right sign, and their median error is 30%. That passed our marks, which were a median of 2.5%, nine in ten within 6%, four signs in five, and differences to 50%."], "members": [{"member": "at the two atoms of one dimer (bare Ge and bare Ge)", "note": "Here it's the mean Ge–H stretch of GeH on B, Ge and two Si. Its own record lists a doubt.", "r²SCAN+rVV10": 2010.0, "rev-vdW-DF2": 1910.0, "PBEsol": 1936.0}, {"member": "at the two atoms of one dimer (bare Si and bare C)", "note": "Here it's the mean Si–H stretch of SiH on B, C and two Si.", "r²SCAN+rVV10": 2098.0, "rev-vdW-DF2": 2020.0}, {"member": "at the two atoms of one dimer (bare Si and bare Si)", "note": "Here it's the mean Si–H stretch of SiH on three Si. Its own record lists a doubt.", "r²SCAN+rVV10": 2131.0, "rev-vdW-DF2": 2053.0}, {"member": "at the two atoms of one dimer (bare Si and bare Sn)", "note": "Here it's the mean Si–H stretch of SiH on B, two Si and Sn.", "r²SCAN+rVV10": 2078.0, "rev-vdW-DF2": 1990.0, "PBEsol": 1989.0}], "agreement": {"margin": 10.0, "all methods": {"on_each_member's_sign": {"agree": 4, "disagree": 0}, "on_each_pair's_order": {"agree": 6, "disagree": 0}}, "rev-vdW-DF2 against r²SCAN+rVV10": {"on_each_member's_sign": {"agree": 4, "disagree": 0}, "on_each_pair's_order": {"agree": 6, "disagree": 0}, "mean_difference": -86.0, "mean_absolute_difference_as_percent_of_the_mean_size": 4.1, "mean_absolute_difference_in_changes_between_members_as_percent_of_their_mean_size": 19.8}, "PBEsol against r²SCAN+rVV10": {"on_each_member's_sign": {"agree": 2, "disagree": 0}, "on_each_pair's_order": {"agree": 1, "disagree": 0}, "mean_difference": -81.5, "mean_absolute_difference_as_percent_of_the_mean_size": 4.0, "mean_absolute_difference_in_changes_between_members_as_percent_of_their_mean_size": 22.1}}}, {"quantity": "the harmonic wavenumber of the mean scissor of MH₂, after the step, in cm⁻¹", "methods_and_checks": ["Plane-wave PAW DFT on slabs in VASP 6.6.1, with each method's force constants at its own minimum, for the atoms around the named group alone. In the quantity's name, M stands for an added group's central atom, A for one of the face's own atoms other than C, N, O or a chalcogen, and Hal for a halogen. A mean is over r²SCAN+rVV10's modes of that motion, by our code's assignment, whatever their phase or intensity, so neither it nor a highest mode need be where a member's band peaks. The other methods' modes are matched to those. Anharmonicity, which these values lack, lowers a stretch of H by about 4%, or more if it's hydrogen-bonded. Against 31 measured bands of groups on semiconductors, r²SCAN+rVV10's wavenumbers (with anharmonicity for stretches of H, and otherwise harmonic) are a median 0.6% off, or 12 cm⁻¹, with 12 too high. 30 are within 6%, and the worst is 7% off. Of 23 differences of 20 cm⁻¹ or more between like bands, 23 have the right sign, and their median error is 30%. That passed our marks, which were a median of 2.5%, nine in ten within 6%, four signs in five, and differences to 50%."], "members": [{"member": "at the two atoms of one dimer (bare Ge and bare Ge)", "note": "Here it's the mean scissor of BH₂ on two Ge. Its own record lists a doubt.", "r²SCAN+rVV10": 1078.0, "rev-vdW-DF2": 1049.0, "PBEsol": 1017.0}, {"member": "at the two atoms of one dimer (bare Si and bare C)", "note": "Here it's the mean scissor of BH₂ on C and Si.", "r²SCAN+rVV10": 1211.0, "rev-vdW-DF2": 1178.0}, {"member": "at the two atoms of one dimer (bare Si and bare Si)", "note": "Here it's the mean scissor of BH₂ on Si. Its own record lists a doubt.", "r²SCAN+rVV10": 1103.0, "rev-vdW-DF2": 1070.0}, {"member": "at the two atoms of one dimer (bare Si and bare Sn)", "note": "Here it's the mean scissor of BH₂ on Si and Sn.", "r²SCAN+rVV10": 1063.0, "rev-vdW-DF2": 1035.0, "PBEsol": 1002.0}], "agreement": {"margin": 10.0, "all methods": {"on_each_member's_sign": {"agree": 4, "disagree": 0}, "on_each_pair's_order": {"agree": 6, "disagree": 0}}, "rev-vdW-DF2 against r²SCAN+rVV10": {"on_each_member's_sign": {"agree": 4, "disagree": 0}, "on_each_pair's_order": {"agree": 6, "disagree": 0}, "mean_difference": -30.8, "mean_absolute_difference_as_percent_of_the_mean_size": 2.8, "mean_absolute_difference_in_changes_between_members_as_percent_of_their_mean_size": 4.1}, "PBEsol against r²SCAN+rVV10": {"on_each_member's_sign": {"agree": 2, "disagree": 0}, "on_each_pair's_order": {"agree": 1, "disagree": 0}, "mean_difference": -61.0, "mean_absolute_difference_as_percent_of_the_mean_size": 5.7, "mean_absolute_difference_in_changes_between_members_as_percent_of_their_mean_size": 0.0}}}]}